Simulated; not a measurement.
{"formula": "Sr2In3Ga5", "space_group": "P-4m2", "property": "electric field gradients and quadrupole couplings", "method": {"name": "r²SCAN", "program": "dft", "known_error": "In our tests on 74 crystals, 83 quadrupole couplings of various elements lay typically 10% from the measured ones, and within 25% four times in five, though small ones can be far off."}, "notes": ["The gradients are for atoms at rest. Vzz is the tensor's principal value of largest size. A coupling is the size of eQVzz/h, for the isotope's tabulated quadrupole moment Q (Stone, IAEA, INDC(NDS)-0833, 2021). A site's number counts its element's sites in the structure's order.", "Spin–orbit coupling is left out, which can move the gradients at and beside In. In our tests it moved some heavy elements' by next to nothing, and Bi's in Bi₂Se₃ by over half.", "At Sr, In1 and In2, a coarser mesh of k-points may change the gradient by up to a quarter, or by 0.04 × 10²¹ V/m² where it is small."], "structure": {"cell": {"a": 4.633, "c": 11.249}, "sites": [["Sr", "2g", 0, 0.5, 0.2729], ["In", "1a", 0, 0, 0], ["In", "2g", 0, 0.5, 0.8508], ["Ga", "1b", 0.5, 0.5, 0], ["Ga", "1c", 0.5, 0.5, 0.5], ["Ga", "1d", 0, 0, 0.5], ["Ga", "2g", 0, 0.5, 0.6141]], "relaxed_in": "r²SCAN", "starting_structure": "a calculated one from the Alexandria database"}, "values": {"sites": {"Sr": {"Vzz_1e21_V_per_m2": 1.58, "asymmetry": 0.13, "isotope": "87Sr", "quadrupole_coupling_size_MHz": 11.7, "highest_NQR_line_MHz": 1.94}, "In1": {"Vzz_1e21_V_per_m2": -9.3, "asymmetry": 0.0, "isotope": "115In", "quadrupole_coupling_size_MHz": 174, "highest_NQR_line_MHz": 28.9}, "In2": {"Vzz_1e21_V_per_m2": -6.08, "asymmetry": 0.79, "isotope": "115In", "quadrupole_coupling_size_MHz": 114, "highest_NQR_line_MHz": 17.9}, "Ga1": {"Vzz_1e21_V_per_m2": -5.23, "asymmetry": 0.0, "Vzz_axis": "along c", "isotope": "69Ga", "quadrupole_coupling_size_MHz": 21.6, "highest_NQR_line_MHz": 10.8}, "Ga2": {"Vzz_1e21_V_per_m2": -5.68, "asymmetry": 0.0, "Vzz_axis": "along c", "isotope": "69Ga", "quadrupole_coupling_size_MHz": 23.5, "highest_NQR_line_MHz": 11.7}, "Ga3": {"Vzz_1e21_V_per_m2": -5.94, "asymmetry": 0.0, "Vzz_axis": "along c", "isotope": "69Ga", "quadrupole_coupling_size_MHz": 24.6, "highest_NQR_line_MHz": 12.3}, "Ga4": {"Vzz_1e21_V_per_m2": -0.61, "asymmetry": 0.02, "Vzz_axis": "along c (towards a neighbouring In)", "isotope": "69Ga", "quadrupole_coupling_size_MHz": 2.51, "highest_NQR_line_MHz": 1.25}}}, "ground_state": {"method": "r²SCAN", "program": "dft", "energy_above_hull_meV_per_atom": 38, "magnetic_order": "none"}, "notes_on_the_results": {"notes": ["By Löwdin's projections, Ga1's p orbital along the axis of Vzz holds 0.77 electrons, and the two across it 0.61 each on average; Ga2's p orbital along the axis of Vzz holds 0.77 electrons, and the two across it 0.61 each on average; Ga3's p orbital along the axis of Vzz holds 0.77 electrons, and the two across it 0.61 each on average. These counts move charge from anions to cations, so they compare only between sites with like neighbours, and to about 0.03 electron. In our tests an imbalance of under 0.2 electron followed the gradient poorly."]}, "run_times": {"this_property": ["r²SCAN single point with electric field gradients, 2 runs (10 atoms): 16 s (768 k-points) and 25 s (1,620 k-points) on 16 vCPUs (AMD EPYC).", "r²SCAN single point (10 atoms, 384 k-points): 43 s on 4 vCPUs (AMD EPYC).", "Together these used 14 vCPU-minutes."]}}